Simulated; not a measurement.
{"formula": "CaScZn4", "space_group": "Pmmm", "property": "optical response and colour of a metal", "method": {"name": "r²SCAN", "program": "dft", "known_error": "In our tests on 21 metals, its reflectance near 633 nm missed the measured one by 4 percentage points in the median, but by 19 to 28 in copper, TiN and AuAl₂, and in an earlier test by 38 in VN."}, "notes": ["The spectrum is that of independent particles, without local fields or spin–orbit coupling. The free electrons' damping isn't calculated, but taken as 0.1 eV. The transitions between bands are smeared by 0.1 eV, and their lifetimes, which would smooth peaks and dips, are left out.", "A reflectance is a flat surface's at normal incidence, and the colour is that of its mirror reflection in daylight. They and ε are means over polarisations. The film is free-standing and has that mean ε, and the sunlight is AM1.5G. The sphere is far smaller than the wavelength, and a value for a range is a mean over photon energy. The dip is the lowest clear local minimum from 390 to 750 nm, and its place is only rough.", "The lowest plasmon is taken as the first energy at which ε₁ rises through zero with an ε₂ under 2, or under 5 if that zero is sharp. The strongest peak of energy loss can lie far higher. Over 8 eV ε₁ often grazes zero, so the plasmon can be many eV wide, and another zero could have counted. Its energy hasn't been tested against measurement."], "structure": {"cell": {"a": 3.321, "b": 4.398, "c": 7.706}, "sites": [["Ca", "1a", 0, 0, 0], ["Sc", "1g", 0, 0.5, 0.5], ["Zn", "2s", 0.5, 0, 0.3409], ["Zn", "2t", 0.5, 0.5, 0.1769]], "relaxed_in": "r²SCAN", "starting_structure": "a calculated one from the Alexandria database"}, "values": {"unscreened_plasma_energy_of_free_electrons_eV": 4.83, "least_unscreened_plasma_energy_over_polarisations_eV": 3.75, "polarisation_of_plasmon_and_onset": "along a", "lowest_plasmon_eV": 12.35, "interband_onset_eV": null, "reflectance_percent": {"450 nm": 41, "550 nm": 58, "633 nm": 64, "650 nm": 64}, "permittivity_at_633_nm": {"ε1": -8.8, "ε2": 13}, "dip_in_reflectance": {"wavelength_nm": 450, "reflectance_percent": 41}, "interband_ε2": {"0.5 eV": 78, "0.75 eV": 53, "1 eV": 32, "1.25 eV": 20, "1.5 eV": 15, "2 eV": 12, "3 eV": 8.5, "5 eV": 8.4}, "plasmonic_quality_−ε1/ε2_at_633_nm": 0.67, "colour_CIELAB": {"L*": 81, "a*": 0, "b*": 16, "C*": 16}, "sunlight_absorbed_by_an_opaque_piece_percent": 35, "daylight_through_a_10_nm_film_percent": 38, "width_of_hyperbolic_range_eV": 0.0, "absorption_of_a_small_sphere_in_water_um2_per_um3": {"400 to 700 nm": 26, "700 to 1350 nm": 5.5}, "mean_interband_ε2_from_800_to_2500_nm": 36}, "ground_state": {"method": "r²SCAN", "program": "dft", "energy_above_hull_meV_per_atom": 46, "magnetic_order": "none"}, "notes_on_the_results": {"notes": ["The free electrons' plasma energy is 4.83 eV (6.2 along a, 4.1 along b and 3.7 along c). The plasmon is given for light polarised along a, where the crystal conducts best. With the transitions between bands, the lowest plasmon lies at 12.35 eV, where that polarisation's ε₁ rises through zero and ε₂, with the free electrons' part, is 0.60.", "Up to 8 eV, the mean ε₂ of the transitions between bands has local peaks of 9.7 at 3.2 eV and 8.4 at 5.0 eV. For light polarised along a, the ε₂ of the transitions between bands is already over 1 at 0.3 eV, the lowest energy that is looked at, so no onset is given. A clear window, in which it stays under 1 just above the plasmon, is looked for only where the plasmon lies under 5 eV.", "At 633 nm, by axis, ε is −5.8 + 16i along a, −12 + 12i along b and −8.4 + 11i along c. Depending on the polarisation, it reflects 58% along a, 70% along b and 64% along c, a contrast of 12 points.", "Between 0.5 and 5 eV, a small sphere of it in water absorbs with its most prominent peak at 2.57 eV, where its cross-section for each volume is 34 μm² per μm³ and ε is −2.0 + 6.6i for the polarisation that absorbs most. By 5 eV that cross-section has risen further, to 63. The sphere's plasmon needs ε₁ near −3.5 and a small ε₂.", "From 2.65 eV to 3.79 eV, ε₁ is negative for one polarisation and positive for another, and that is the widest of several such stretches. But to count as hyperbolic it has to be larger in size than ε₂ in both, and no such range is 0.05 eV wide. Within that stretch it comes nearest at 3.00 eV, where ε is −4.8 + 8.0i along a, 0.49 + 8.3i along b and 3.9 + 9.4i along c."]}, "run_times": {"this_property": ["r²SCAN single point with independent-particle optics (6 atoms, 504 k-points, 252-point k-mesh for the optics, 82 bands, k·p interpolation between the k-points): 50 s on 4 vCPUs (AMD EPYC)."]}}